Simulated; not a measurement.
{"formula": "MoZn7", "space_group": "Fm-3m", "property": "surface energy and work function", "of": {"face": "(1 1 1)", "terminations": ["4 Zn, with MoZn3 at 2.22 Å beneath it as cut", "MoZn3, with 4 Zn at 2.22 Å beneath it as cut"]}, "method": {"name": "r²SCAN on a slab", "program": "dft", "known_error": "In our r²SCAN tests, work functions were 0.2 eV too low on average and up to 0.7 (37 faces of 16 crystals), and five elements' mean surface energies within 21% of measurement; compounds' are untested."}, "notes": ["The surface stress is rough: in our test on one face of a metal, it went from 0.8 to 1.9 N/m with the mesh and the thickness.", "The cut breaks 35.0 Zn–Zn (2.72 Å) and 11.7 Mo–Zn (2.72 Å) bonds per nm², for the two new faces together.", "The slab's two sides differ, so its energy and stress are their means, and any pair of numbers is in the order of the terminations.", "The slab is bare and stoichiometric. A learned potential (PET-OMat) chose its cut and starting positions, from which r²SCAN relaxed it, with its middle held. A reconstruction may have been missed, and no other thickness was tried."], "values": {"mean_surface_energy_J_per_m2": 1.21, "work_function_eV": [4.18, 4.52], "mean_tensile_surface_stress_averaged_over_directions_N_per_m": 2.8, "outer_atoms_move_out_from_slab_middle_A": [{"Zn": {"least": -0.03, "greatest": 0.21}}, {"Mo": -0.16, "Zn": 0.32}]}, "structure": {"cell": {"a": 7.703}, "sites": [["Mo", "4a", 0, 0, 0], ["Zn", "4b", 0.5, 0.5, 0.5], ["Zn", "24d", 0, 0.25, 0.25]], "relaxed_in": "r²SCAN", "starting_structure": "a calculated one from the Materials Project", "slab": {"atoms": 24, "thickness_A": 13.3, "surface_cell": {"a": 5.45, "b": 5.45, "gamma": 120.0}}}, "ground_state": {"method": "r²SCAN", "program": "dft", "energy_above_hull_meV_per_atom": 23, "magnetic_order": "none"}, "run_times": {"this_property": ["The learned potential PET-OMat, first guess at the structure, which DFT may not use (8 atoms): 8 s on 4 vCPUs (Intel Xeon).", "The learned potential PET-OMat, screening and relaxations of candidate slabs, 3 runs (at most 112 atoms): from 67 s (1 face) to 2.7 min (7 faces) on 16 vCPUs (AMD EPYC), summing to 5.0 min.", "r²SCAN relaxation in a fixed cell, 3 runs (cell with vacuum): from 70 s (24 atoms, 49 k-points, 6 steps) to 3.6 min (24 atoms, 49 k-points, 5 steps) on 4 vCPUs (Intel Xeon 6975P-C), summing to 6.6 min.", "r²SCAN single point, 5 runs: from 24 s (8 atoms, 1,500 k-points) to 3.5 min (24 atoms, 100 k-points, cell with vacuum) on 4 vCPUs, summing to 7.2 min.", "r²SCAN single point (32 atoms, 80 k-points, cell with vacuum): 80 s on 16 vCPUs (AMD EPYC).", "Together these used 2.6 vCPU-hours.", "These runs were for 3 cuts of its faces together."]}}